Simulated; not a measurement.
{"step": "a step that breaks Si186–O252 and O252–H254 and forms Si145–O252, Si149–O252 and N150–H254, which the search gave in place of Si–N + H₂O → Si–OH + H–N", "site": "one of the stack's own Si–N bonds", "place": "0.8 Å into the 4H-SiC from interface 1, 4H-SiC(11-20) under nitrided SiO₂", "stack": "nitrided SiO₂ on 4H-SiC(11-20)", "model": "The clean cell has 251 atoms and is 10.7 × 10.1 Å in the plane. It repeats 15 Å of 4H-SiC and 12 Å of amorphous SiO₂, with no vacuum. In the plane the 4H-SiC has r²SCAN's lattice constant (a = 3.078 Å). The film is one small, fully bonded network of about 2.3 g/cm³, which stands in for the glass. Each face has seven Si–O and one C–Si bonds to the film, with six threefold N atoms in place of C. The cell is one of 48 networks that were annealed by switching bonds under a model of springs, with four H atoms on chosen sorts of site. The learned potential PET-MAD relaxed the lowest, and r²SCAN chose among eight for a low energy, a clean gap, a small field in the channel and a usual density. The cell was aged until 47 anneals and pushes with PET-MAD proposed nothing that r²SCAN put 0.01 eV lower. r²SCAN then relaxed its atoms and its period. A real interface has many local structures, and this is only one.", "method": "Plane-wave PAW DFT in our DFT code, with waves that fade out about a cutoff of 510 eV and end at 561, the one k-point (¼, ¼, ¼) and 0.01 eV of Gaussian smearing. A model of springs sketched routes for this step, with its possible partners and the sides from which they meet. PET-MAD and another learned potential followed those, and proposed 4 routes. The meta-GGA r²SCAN took a single point at each one's top, and relaxed the ends of each, with all atoms free in a fixed lattice. It ran a climbing-image nudged elastic band of five inner images on 3 of them, and the one with about the lowest top is given, with a preference for the named bonds and for low ends. The screened hybrid HSE06 then relaxed that route's ends and band again. The values in the double range-separated hybrid HISS are single points on HSE06's structures. The values in r²SCAN+rVV10 and the GGA RPBE are single points on r²SCAN's structures. The periodic images of each stage's fitted dipole are removed by this study's own model of layered dielectrics. Every functional's start, top and end were solved with a search for lower electronic states. This is one step at one site of one model, and another mechanism can be lower. The energies have no vibrations, tunnelling or temperature.", "known_errors": "Against 10 measured activation energies of H₂'s reaction with dangling bonds and of the H's loss, with zero-point terms, HSE06 was 0.35 eV off on average (16% of their size). That missed our marks, but beat predicting no change between like cases. The others' mean misses were: HISS 0.36 eV (17%), r²SCAN 0.39 eV (18%). At the Si and Ge of a channel, its barriers counted from H₂ in the gas were on average 0.33 eV too low (21%), and its energies to free an H atom 0.48 eV too high (18%). Some of the measured barriers count from H₂ dissolved in the oxide, which could move that first error by 0.1 eV (6%) either way. Those are all in Si, SiGe, SiC or SiO₂, and no other material's, passivant's or step's energy was checked. In 162 cases drawn at random, a wider search from another seed found a top over 0.1 eV lower in r²SCAN for 11, by up to 1.05 eV (65% of its barrier). In 124 cases, VASP's r²SCAN barrier on the same structures differed by 0.01 eV on average (0.9%).", "notes": ["The path was begun for the named step, so a more direct one between these ends can be much lower.", "In HSE06 the step between the relaxed ends differs from its name, as Si186–O252 also breaks, Si145–N150 is bonded at both ends and Si149–O252 also forms.", "In r²SCAN the step between the relaxed ends differs from its name, as Si145–N150 is bonded at both ends and Si149–O252 also forms.", "The two paths differ in whether Si186–O252 changes, so some of the functionals' spread may come from that."], "conventions": "The reaction energy is the end's less the start's. Each is this route's own local minimum, with the reactants or the products side by side, and their lowest form can lie well under it. Atoms keep their numbers in the clean stack, but for added ones and the site's own H, which follow those, and z runs across the layers. Each near atom is given in one periodic image, so a bond may cross the cell's edge. An IAO charge is an atom's charge in our DFT code's intrinsic atomic orbitals.", "bonds_in_HSE06": {"broken": ["Si186–O252", "O252–H254"], "formed": ["Si145–O252", "Si149–O252", "N150–H254"]}, "barrier_eV": {"HSE06": 1.86, "HISS": 1.89, "r²SCAN": 1.87, "r²SCAN+rVV10": 1.87, "RPBE": 2.01}, "reverse_barrier_eV": {"HSE06": 1.33, "HISS": 1.33, "r²SCAN": 1.28, "r²SCAN+rVV10": 1.28, "RPBE": 1.38}, "reaction_energy_eV": {"HSE06": 0.53, "HISS": 0.55, "r²SCAN": 0.59, "r²SCAN+rVV10": 0.58, "RPBE": 0.63}, "eV over the neutral site alone and H₂O in the gas": {"start": {"HSE06": 0.28, "HISS": 0.2, "r²SCAN": 0.01, "r²SCAN+rVV10": -0.23, "RPBE": 0.81}, "top": {"HSE06": 2.14, "HISS": 2.09, "r²SCAN": 1.88, "r²SCAN+rVV10": 1.63, "RPBE": 2.82}, "end": {"HSE06": 0.81, "HISS": 0.76, "r²SCAN": 0.6, "r²SCAN+rVV10": 0.35, "RPBE": 1.44}}, "agreement_of_the_functionals": {"spread_of_the_barrier": "0.15 eV, or 8% of HSE06's barrier", "all_give_the_reaction_energy_one_sign": true}, "paths": {"HSE06": {"distance_along_it_angstrom": [0.0, 2.21, 4.66, 7.12, 8.77, 10.45, 12.39], "uncorrected_energy_eV": [0.0, 0.22, 1.03, 1.86, 1.11, 0.97, 0.53], "lengths_angstrom": {"Si145–N150": [1.77, 1.77, 1.8, 2.07, 2.22, 2.22, 1.98], "Si145–O252": [3.72, 3.42, 2.4, 1.74, 1.67, 1.68, 1.81], "Si149–O252": [6.15, 5.57, 4.23, 3.23, 3.06, 2.61, 1.89], "N150–H254": [4.25, 3.65, 2.93, 1.34, 1.02, 1.02, 1.02], "Si186–O252": [2.16, 2.98, 4.21, 5.23, 5.53, 5.0, 4.69], "O252–H254": [0.97, 0.96, 0.96, 1.13, 2.06, 2.36, 2.61]}}, "r²SCAN": {"distance_along_it_angstrom": [0.0, 2.25, 4.35, 6.59, 8.1, 9.98, 11.86], "uncorrected_energy_eV": [0.0, 0.41, 1.05, 1.87, 1.2, 1.04, 0.59], "lengths_angstrom": {"Si145–N150": [1.77, 1.77, 1.81, 2.08, 2.27, 2.24, 1.99], "Si145–O252": [3.55, 3.27, 2.22, 1.74, 1.66, 1.68, 1.81], "Si149–O252": [5.91, 5.29, 4.08, 3.24, 3.1, 2.6, 1.89], "N150–H254": [4.06, 3.44, 2.82, 1.36, 1.02, 1.02, 1.02], "O252–H254": [0.97, 0.96, 0.97, 1.13, 2.0, 2.38, 2.61]}}}, "hydrogen's_vibrations_in_r²SCAN": {"moving_atoms_with_all_others_held": ["H254"], "harmonic_modes_per_cm": {"start": [688, 1188, 3541], "top": ["990i", 1249, 1981], "end": [962, 1028, 3274]}, "zero_point_energy_to_add_eV": {"barrier": {"H": -0.136, "D": -0.096}, "reverse_barrier": {"H": -0.126, "D": -0.089}, "reaction_energy": {"H": -0.009, "D": -0.007}}}, "rates": {"about": "Estimates as (kT/h) exp(−barrier/kT), with any zero-point term above, and with no entropy or tunnelling. They are for atoms that already lie as at that end, so the supply of a reactant isn't in them. A barrier under 0.15 eV has none, nor has a path with no top between its ends, or an end that is held or that lies over a dip. The isotope ratio is from the harmonic partition functions of the modes above. An error of 0.1 eV is a factor of 18 at 125 °C, and of 6 at 400 °C.", "forward at 125 °C": {"log10_per_second": {"HSE06": -8.9, "HISS": -9.3, "r²SCAN": -9.0, "r²SCAN+rVV10": -9.0, "RPBE": -10.8}, "spread_in_decades": 1.9, "rate_over_that_with_D_for_every_moving_H": 3.5}, "forward at 400 °C": {"log10_per_second": {"HSE06": 0.2, "HISS": 0.0, "r²SCAN": 0.2, "r²SCAN+rVV10": 0.2, "RPBE": -0.9}, "spread_in_decades": 1.1, "rate_over_that_with_D_for_every_moving_H": 2.3}, "reverse at 125 °C": {"log10_per_second": {"HSE06": -2.3, "HISS": -2.3, "r²SCAN": -1.7, "r²SCAN+rVV10": -1.7, "RPBE": -3.0}, "spread_in_decades": 1.3, "rate_over_that_with_D_for_every_moving_H": 3.1}, "reverse at 400 °C": {"log10_per_second": {"HSE06": 4.1, "HISS": 4.1, "r²SCAN": 4.5, "r²SCAN+rVV10": 4.5, "RPBE": 3.8}, "spread_in_decades": 0.7, "rate_over_that_with_D_for_every_moving_H": 2.1}}, "electrons_in_HSE06": {"gap of 4H-SiC, eV": 3.13, "start": {"iao_charges": {"O252": -0.69, "H253": 0.39, "H254": 0.39, "Si145": 1.46, "N150": -1.07}}, "top": {"iao_charges": {"O252": -0.72, "H253": 0.41, "H254": 0.36, "Si145": 1.49, "N150": -1.05}}, "end": {"iao_charges": {"O252": -0.77, "H253": 0.39, "H254": 0.31, "Si145": 1.49, "N150": -0.89}}}, "ends_in_HSE06": {"start": [{"atom": "O252", "bonds_angstrom": {"H254": 0.967, "H253": 0.967, "Si186": 2.158}, "bond_angles_degrees": [106.0, 114.3, 119.4]}, {"atom": "H253", "bonds_angstrom": {"O252": 0.967}}, {"atom": "H254", "bonds_angstrom": {"O252": 0.967}}, {"atom": "Si145", "bonds_angstrom": {"O214": 1.643, "N146": 1.766, "N150": 1.772, "C130": 1.865}, "bond_angles_degrees": [102.9, 105.0, 105.2, 110.3, 111.8, 121.7]}, {"atom": "N150", "bonds_angstrom": {"Si149": 1.771, "Si145": 1.772, "Si131": 1.774}, "bond_angles_degrees": [112.6, 113.0, 119.5]}], "end": [{"atom": "O252", "bonds_angstrom": {"H253": 0.966, "Si145": 1.811, "Si149": 1.887}, "bond_angles_degrees": [108.6, 121.6, 124.8]}, {"atom": "H253", "bonds_angstrom": {"O252": 0.966}}, {"atom": "H254", "bonds_angstrom": {"N150": 1.023}}, {"atom": "Si145", "bonds_angstrom": {"O214": 1.661, "O252": 1.811, "N146": 1.834, "C130": 1.883, "N150": 1.975}}, {"atom": "N150", "bonds_angstrom": {"H254": 1.023, "Si131": 1.787, "Si149": 1.892, "Si145": 1.975}, "bond_angles_degrees": [101.9, 103.8, 104.5, 108.4, 117.0, 119.6]}]}, "near_atoms_in_HSE06_angstrom": {"start": {"H254": [-2.43, 2.54, 0.63], "O252": [-2.55, 2.64, 1.59], "N150": [-0.13, -0.52, -1.2], "H253": [-1.83, 2.16, 2.0], "Si145": [-1.73, 0.21, -1.11], "O251": [0.52, -0.49, 1.64], "O222": [0.55, 2.18, 0.41], "Si149": [0.04, -2.28, -1.04], "O215": [-0.44, -2.65, 0.49], "Si131": [0.87, 0.13, -2.51], "Si170": [-0.28, -1.87, 1.92], "O243": [2.83, -0.19, 0.31], "N146": [-1.61, 1.97, -1.24], "Si153": [-0.01, 2.68, -1.03], "Si169": [2.1, -0.11, 1.73], "O214": [-2.7, 0.02, 0.21], "Si171": [1.03, 2.47, 1.93], "C132": [0.94, 2.02, -2.49], "O227": [-1.72, -1.66, 2.57], "O205": [-0.23, 2.24, 2.93], "C130": [-2.68, -0.52, -2.53], "N156": [1.62, -3.01, -1.25], "C138": [2.65, -0.49, -2.48], "C136": [-0.94, -3.0, -2.46], "C118": [0.01, -0.49, -4.06], "Si129": [-2.72, -2.43, -2.5], "Si174": [-4.31, 0.35, 0.41], "N148": [-3.7, -3.14, -1.2], "O241": [-3.11, 0.79, 3.88], "Si165": [-0.79, 3.39, 3.95], "O247": [-1.56, 4.47, 3.03], "O246": [-4.68, 1.95, 0.21], "O230": [-3.13, 4.8, 0.56], "Si186": [-2.99, 4.66, 2.23], "O234": [-4.17, 3.96, 3.12]}, "top, those over 0.1 Å from the start": {"H254": [0.0, 0.0, 0.0], "O252": [-0.91, 0.31, 0.6], "N150": [0.0, -0.56, -1.22], "H253": [-1.02, 0.87, 1.37], "Si145": [-1.85, 0.31, -0.86], "O251": [0.78, -0.57, 1.89], "O222": [0.76, 2.27, 0.35], "O215": [-0.35, -2.59, 0.52], "Si170": [-0.14, -1.89, 1.99], "Si169": [2.32, -0.13, 1.82], "O214": [-3.09, 0.08, 0.19], "Si171": [1.17, 2.46, 1.9], "O227": [-1.57, -1.62, 2.65], "O205": [-0.13, 2.15, 2.83], "C130": [-2.68, -0.49, -2.43], "Si174": [-4.62, 0.39, 0.44], "O241": [-3.25, 0.86, 3.75], "Si165": [-0.82, 3.27, 3.78], "O247": [-1.62, 4.21, 2.73], "O246": [-4.89, 2.01, 0.32], "Si186": [-3.04, 4.8, 2.21]}, "end, those over 0.1 Å from the start": {"H254": [0.53, -0.12, -0.32], "O252": [-1.64, -1.57, -0.24], "N150": [0.07, -0.47, -1.17], "H253": [-2.4, -2.07, 0.08], "Si145": [-1.81, 0.09, -0.96], "O222": [0.6, 2.09, 0.37], "Si149": [-0.04, -2.34, -0.9], "O215": [0.06, -2.9, 0.7], "Si131": [0.95, 0.16, -2.59], "Si170": [-0.12, -1.94, 2.01], "N146": [-1.56, 1.88, -1.26], "O214": [-2.87, 0.35, 0.3], "O227": [-1.63, -1.72, 2.53], "Si174": [-4.45, 0.47, 0.47], "O241": [-3.19, 0.89, 3.81], "Si165": [-0.86, 3.32, 3.83], "O247": [-1.67, 4.26, 2.78], "O246": [-4.86, 2.05, 0.32], "Si186": [-3.09, 4.79, 2.22]}}, "other_routes_in_r²SCAN": ["Its top lies 0.02 eV over the given one's, and in it Si145–N150 doesn't change as named and Si149–O252 also forms.", "Its top lies 0.00 eV over the given one's, and in it Si145–N150 doesn't change as named."], "run_times": ["r²SCAN relaxation in our DFT code (251 atoms): 35 s on 16 vCPUs (AMD EPYC).", "r²SCAN single point with a search for lower states in our DFT code, 4 runs (251 to 254 atoms): 76 to 255 s each on 16 vCPUs (AMD EPYC).", "sketches of the reaction's routes from a model of springs: 4 s on 2 vCPUs (AMD EPYC).", "searches for saddles and their ends with a learned potential, and not DFT (254 atoms): 23 s on one shared H100.", "r²SCAN single point in our DFT code, 4 runs (254 atoms): 46 to 68 s each on 16 vCPUs (AMD EPYC 9755, Intel Xeon, Intel Xeon 6975P-C).", "r²SCAN relaxation of a reaction's end in our DFT code, 8 runs (254 atoms): 66 to 148 s each on 16 vCPUs (AMD EPYC, Intel Xeon).", "search of the reaction's routes with the learned potential PET-MAD (254 atoms): 856 s on 16 vCPUs (Intel Xeon).", "r²SCAN elastic band in our DFT code, 3 runs (254 atoms): 739 to 1,037 s each on 16 vCPUs (AMD EPYC).", "HSE06 relaxation in our DFT code (251 atoms): 246 s on 16 vCPUs (AMD EPYC).", "HSE06 single point with a search for lower states in our DFT code (251 atoms): 25 s on one H200.", "HSE06 relaxation of a reaction's end in our DFT code, 2 runs (254 atoms): 15 to 22 s each on one H100.", "HSE06 elastic band in our DFT code (254 atoms): 111 s on one H100.", "HSE06 single point with a search for lower states in our DFT code, 3 runs (254 atoms): 27 to 31 s each on one H100.", "HISS single point with a search for lower states in our DFT code, 3 runs (254 atoms): 44 to 46 s each on one H100.", "HISS single point with a search for lower states in our DFT code (251 atoms): 45 s on one H200.", "RPBE single point with a search for lower states in our DFT code, 4 runs (251 to 254 atoms): 72 to 314 s each on 16 vCPUs (AMD EPYC, Intel Xeon).", "r²SCAN+rVV10 single point with a search for lower states in our DFT code, 4 runs (251 to 254 atoms): 75 to 425 s each on 16 vCPUs (AMD EPYC, Intel Xeon).", "r²SCAN displacements of hydrogen in our DFT code, 3 runs (254 atoms): 122 to 418 s each on 16 vCPUs (AMD EPYC, Intel Xeon)."]}